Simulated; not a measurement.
{"formula": "NaTlSn2Se4", "space_group": "P2/m", "property": "relaxed structure and formation energy", "method": {"name": "r²SCAN+rVV10", "program": "our DFT code"}, "notes": ["A learned potential took the relaxation's first steps, and DFT finished it. No distortion of lower symmetry was looked for, except any that an order of spins or orbitals brings, so the crystal may be unstable against one.", "The values with spin–orbit coupling rest on a further run, with no atom moved. All the others leave it out. In our tests on six compounds, our DFT code and VASP differed by 0.01 eV per atom on average in the coupling's effect on the formation energy.", "The hull is built from a list of measured and predicted phases of these elements, in the same method. Most of those were relaxed by a learned potential and then loosely by DFT, which in a few left the potential's cell as it was.", "Without spin–orbit coupling, which lowers free atoms of Tl, Pb, Bi and Po, the cohesive energy is too high.", "The states at the Fermi level are averaged over about 0.1 eV.", "A label such as Sn1 counts that element's sites, in the structure's order.", "The formation energy is relative to bcc Na, hcp Tl, grey Sn and trigonal Se.", "Our list of phases has no other structure of this formula, so none was compared."], "structure": {"cell": {"a": 7.126, "b": 4.068, "c": 7.512, "beta": 107.24}, "sites": [["Na", "1a", 0, 0, 0], ["Tl", "1e", 0.5, 0.5, 0], ["Sn", "1f", 0, 0.5, 0.5], ["Sn", "1g", 0.5, 0, 0.5], ["Se", "2m", 0.2212, 0, 0.7225], ["Se", "2n", 0.237, 0.5, 0.2689]], "relaxed_in": "r²SCAN+rVV10", "before_relaxation": {"source": "a calculated one from the Alexandria database", "space_group": "P2/m", "cell": {"a": 7.193, "b": 4.149, "c": 7.628, "beta": 107.23}, "sites": [["Na", "1a", 0, 0, 0], ["Tl", "1e", 0.5, 0.5, 0], ["Sn", "1f", 0, 0.5, 0.5], ["Sn", "1g", 0.5, 0, 0.5], ["Se", "2m", 0.2222, 0, 0.7214], ["Se", "2n", 0.2392, 0.5, 0.2713]]}}, "values": {"formation_energy_eV_per_atom": -0.621, "energy_above_hull_meV_per_atom": 35, "cohesive_energy_eV_per_atom": 3.27, "band_gap_eV": 0.0, "states_at_fermi_level_per_eV_per_atom": 0.4, "unenhanced_sommerfeld_coefficient_mJ_per_K2_per_mol_of_atoms": 0.94, "density_g_per_cm3": 6.23, "volume_Å3_per_atom": 26.0, "magnetic_order": "none", "formation_energy_with_spin_orbit_eV_per_atom": -0.602, "band_gap_with_spin_orbit_eV": 0.0, "states_at_fermi_level_with_spin_orbit_per_eV_per_atom": 0.4, "dimensions_of_bonding": 3, "is_polar": false, "nearest_neighbours_Å": {"Sn–Se": 2.76, "Na–Se": 2.96, "Tl–Se": 3.14}, "neighbours": {"Na": "6 Se (2 at 2.96 and 4 at 3.01 Å) [NaSe₆ octahedron, angles 81 to 99°]", "Tl": "6 Se (2 at 3.14 and 4 at 3.16 Å) [TlSe₆ octahedron, angles 80 to 100°]", "Sn1": "6 Se (2 at 2.76 and 4 at 2.80 Å) [SnSe₆ octahedron, angles 87 to 93°]", "Sn2": "6 Se (2 at 2.95 and 4 at 2.96 Å) [SnSe₆ octahedron, angles 85 to 95°]", "Se1": "3 Sn (2 at 2.80 and 1 at 2.95 Å), 1 Na at 2.96 Å and 2 Tl at 3.16 Å", "Se2": "3 Sn (1 at 2.76 and 2 at 2.96 Å), 2 Na at 3.01 Å and 1 Tl at 3.14 Å"}, "lowest_mixture_of_other_formulas": [{"formula": "Na2SnSe3", "space_group": "C2/c", "share_of_atoms": 0.375, "formation_energy_eV_per_atom": -0.949, "structure_is_by_analogy": true}, {"formula": "Tl2SnSe3", "space_group": "Pnma", "share_of_atoms": 0.375, "formation_energy_eV_per_atom": -0.482, "structure_is_from": "the Materials Project"}, {"formula": "SnSe", "space_group": "Pnma", "share_of_atoms": 0.25, "formation_energy_eV_per_atom": -0.478, "structure_is_from": "the Materials Project"}], "energy_above_that_mixture_meV_per_atom": 35}, "notes_on_the_results": {"notes": ["Through its 6 Se, Na shares edges with 2 Na, 4 Tl and 6 Sn, and corners with 6 Sn. Through its 6 Se, Tl shares edges with 4 Na, 2 Tl and 6 Sn, and corners with 6 Sn. Through its 6 Se, Sn1 shares edges with 4 Na, 2 Tl and 6 Sn, and corners with 6 Tl. Through its 6 Se, Sn2 shares edges with 2 Na, 4 Tl and 6 Sn, and corners with 6 Na.", "No lower state came from starting with parallel or opposed spins."], "on_the_method": {"known_error": "On compounds with a large volume per atom in our tests, it missed measured formation enthalpies by 0.06 eV per atom and volumes by 1.7% on average. Its competing phases and elements may have used any of our builds. Put on one zero, their energies agreed within 0.13 meV per atom in nine of ten, but about one magnetic run in fifty ended in another state."}}, "run_times": {"relaxation_and_ground_state": ["The learned potential PET-MAD, first guess at the structure, which DFT may not use (8 atoms): 8 s on 4 vCPUs (AMD EPYC).", "Our DFT code, r²SCAN+rVV10 single point, 5 runs (8 atoms): from 14 s (160 k-points, light settings) to 22 s (168 k-points, light settings) on 4 vCPUs (Intel Xeon), summing to 85 s.", "Our DFT code, r²SCAN+rVV10 single point, 7 runs (spin-polarised, light settings): from 8 s (16 atoms, 80 k-points) to 31 s (16 atoms, 84 k-points) on 16 vCPUs, summing to 2.1 min.", "Our DFT code, r²SCAN+rVV10 relaxation, 2 runs (8 atoms): 21 s (180 k-points, 8 steps) and 33 s (420 k-points, 6 steps) on 16 vCPUs (Intel Xeon).", "Our DFT code, r²SCAN+rVV10 single point with band energies (8 atoms, 240 k-points, bands at 321 k-points): 18 s on 16 vCPUs (Intel Xeon).", "Our DFT code, r²SCAN+rVV10 single point with density of states (8 atoms, 96 k-points, 768-point k-mesh for the density of states): 13 s on 16 vCPUs (Intel Xeon).", "Our DFT code, r²SCAN+rVV10+SOC single point with density of states (8 atoms, 96 k-points, 768-point k-mesh for the density of states): 42 s on 16 vCPUs (Intel Xeon).", "Together these used 73 vCPU-minutes."]}}